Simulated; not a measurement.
{"material": "amorphous Ge₂Sb₂Se₄Te", "nominal_atomic_percent": {"Ge": 22.22, "Sb": 22.22, "Se": 44.44, "Te": 11.11}, "how_its_cells_were_made": "A learned potential (a NEP) cooled 6 melts of about 99 atoms (starting temperature 1200 K) at 0.7 K/ps, under 0.3 GPa, and another, PET-MAD, annealed them. VASP, in r²SCAN+rVV10 without spin, then relaxed each glass's atoms and volume at 0 K. The melts were cooled under a load, which was chosen to bring six trial glasses near their measured densities. So fast a quench leaves more disorder than a real glass has, and the composition may really crystallise or unmix.", "cell": "Number 4 of 6. One cell's values scatter about the glass's.", "atoms_in_the_cell": {"Ge": 22, "Sb": 22, "Se": 44, "Te": 11}, "structure": {"method": "A learned potential's quench, last relaxed in r²SCAN+rVV10 by our DFT code.", "cubic_cell_side_angstrom": 14.477, "positions_angstrom": {"Ge": [[8.95, 6.45, 0.44], [8.21, 10.65, 6.49], [1.58, 6.23, 6.2], [3.35, 7.2, 3.24], [1.59, 1.99, 1.67], [13.75, 13.16, 1.17], [7.32, 1.96, 4.96], [10.71, 11.07, 4.0], [2.49, 7.54, 8.92], [11.49, 11.92, 7.44], [6.01, 13.42, 2.94], [2.41, 0.18, 5.33], [7.77, 4.63, 7.65], [12.09, 4.98, 14.12], [12.36, 3.72, 10.41], [0.98, 9.7, 0.01], [14.28, 13.72, 8.67], [11.53, 6.53, 12.26], [0.45, 7.3, 13.67], [3.63, 8.84, 11.57], [13.8, 3.12, 14.25], [8.59, 11.69, 2.89]], "Sb": [[8.54, 7.77, 8.71], [3.72, 1.67, 3.52], [7.99, 14.28, 13.39], [2.74, 13.72, 8.63], [4.23, 9.77, 1.41], [5.3, 5.78, 13.08], [8.3, 11.85, 10.17], [11.48, 9.36, 0.55], [14.1, 10.24, 9.59], [14.08, 12.58, 3.96], [9.68, 1.49, 6.08], [13.78, 4.97, 3.79], [11.44, 5.17, 6.76], [11.04, 12.54, 10.93], [7.14, 3.9, 11.79], [7.19, 14.44, 10.58], [6.44, 5.27, 3.87], [7.75, 10.46, 0.64], [3.74, 1.45, 12.15], [1.15, 3.39, 9.23], [13.36, 0.94, 12.71], [4.59, 13.39, 11.03]], "Se": [[3.0, 1.47, 7.31], [3.87, 4.93, 3.58], [3.39, 9.73, 9.35], [9.44, 7.58, 12.86], [3.71, 6.28, 7.29], [6.6, 6.37, 0.8], [0.33, 7.31, 7.95], [11.42, 10.25, 9.68], [1.59, 3.84, 0.1], [11.63, 14.1, 8.91], [7.26, 3.06, 2.82], [11.12, 2.3, 11.8], [11.01, 5.69, 10.09], [1.34, 7.76, 4.36], [9.91, 11.44, 14.13], [12.55, 10.06, 2.95], [12.72, 6.93, 5.49], [6.72, 9.22, 7.64], [2.37, 6.86, 11.23], [5.87, 8.17, 12.1], [1.41, 1.17, 10.54], [13.1, 8.3, 12.21], [5.0, 8.77, 3.77], [4.41, 0.19, 1.58], [3.22, 7.41, 0.86], [2.85, 10.53, 13.06], [11.66, 13.15, 4.78], [0.04, 0.39, 5.2], [0.08, 12.44, 10.83], [14.37, 4.49, 11.39], [9.95, 4.3, 0.47], [8.55, 12.67, 7.68], [8.95, 6.37, 6.38], [13.59, 11.24, 14.1], [6.06, 3.79, 6.16], [10.29, 9.59, 5.88], [6.27, 12.44, 14.06], [0.94, 4.01, 5.72], [6.95, 11.2, 4.58], [1.83, 10.59, 2.1], [5.72, 0.21, 5.13], [13.19, 2.88, 8.34], [14.11, 11.48, 7.27], [6.72, 6.03, 9.33]], "Te": [[6.29, 2.1, 13.88], [9.08, 2.58, 8.55], [9.53, 8.01, 2.4], [4.86, 3.22, 10.22], [11.62, 14.4, 0.18], [13.52, 2.2, 2.29], [1.32, 14.33, 14.44], [11.26, 3.63, 4.46], [3.23, 12.31, 6.02], [8.63, 14.26, 2.53], [13.16, 6.79, 1.24]]}}, "density": {"method": "The volume that VASP's r²SCAN+rVV10 gave after the learned potential's quench.", "known_error": "It was about 4% under the measured density in 32 chalcogenide glasses and films.", "g_per_cm3": 5.01}, "thermal_conductivity": {"method": "Calculated by the harmonic theory of Allen and Feldman, in r²SCAN+rVV10 without spin, by our plane-wave PAW DFT code. That relaxed the cell's atoms again at its volume, to 0.003 eV/Å, and found its force constants by perturbation theory, at 300 eV and Γ. They were interpolated to 4×4×4 wavevectors. The long-ranged forces of the Born charges are left out in this cell, where the filled and empty levels at that k-point, which may be a defect's, lie within 0.5 eV, and the levels there are smeared by 0.05 eV. A mode's diffusivity sums its couplings to the others by the heat flux, and we gave that sum's delta function a Gaussian's standard deviation of 0.37 meV, which is four spacings of the lower half of the modes. The modes have Bose–Einstein statistics, and the structure is frozen at every temperature. Anharmonicity, the long free paths of sound waves, any electrons' heat and a film's interfaces are left out.", "known_error": "It usually reads low, and it failed its check on changes. For about 35 chalcogenide glasses and films at room temperature, it gave a median of about 0.75 of the measured value, and 0.6 to 1.15 for eight in ten. Most bulk selenides read about 0.7, as did Ge₂Sb₂Te₅, the best-measured film, while one laboratory's films and two Te-rich glasses mostly read high. It followed the changes among bulk Ge–Ga–Se glasses, but among like tellurides it did worse than assuming none. Other temperatures are unchecked, and many such glasses soften or crystallise below 600 K.", "at_300_k_w_per_m_k": 0.134, "along_x_y_and_z_at_300_k_w_per_m_k": [0.14, 0.117, 0.144], "by_temperature_w_per_m_k": {"100 K": 0.124, "150 K": 0.13, "200 K": 0.132, "250 K": 0.133, "300 K": 0.134, "400 K": 0.134, "500 K": 0.135, "600 K": 0.135}}, "run_times": ["r²SCAN+rVV10 relaxation, perturbation theory and Allen–Feldman sums in our DFT code (99 atoms): 910 s on 16 vCPUs (AMD EPYC)."]}